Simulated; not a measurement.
{"formula": "Sc3AsN", "space_group": "Cmcm", "property": "orbital make-up of the electronic states", "method": {"name": "r²SCAN, with Löwdin's projections of the states", "program": "our DFT code", "known_error": "In our tests on 61 crystals, our DFT code and VASP agreed within 0.05 eV on a centre and 1 point on a share nine times in ten, but another choice of orbitals often changes a share by 10 to 60% of itself, and typically moves a centre by 0.1 eV, or by 0.3 for an early metal's d and 0.7 for a metal's p."}, "notes": ["Our DFT code projects the states on free atoms' orbitals, made orthogonal by Löwdin's method, and our own script averages over energy, so counts and shares are approximate.", "A shell's centre is the mean energy of the middle 80% of its filled states, over all its element's atoms, and its marks are the means around their 10% and 90% points. Its count includes its share of the bonds, so a formally empty shell has one too.", "What a shell has below the lowest energy that is counted, as in the 2s bands of N, O and F, is left out, so its count can be short.", "Energies are from the Fermi level, and states are counted down to −12 eV, or −17 for As 4s. A shell may have gaps between its marks, so its centre is a mean and needn't be a level. Weight in a distant band can pull a mark far out, and the centre too.", "Densities of states are of both spins, and are converged to about 5%, except beside narrow peaks and in dips. Those at the Fermi level are averaged over about 0.1 eV, so beside a steep edge they take in its tail.", "The rest of the states lies in shells that aren't named, such as most elements' outer s, or in no orbital, as between the atoms. Most metals' empty p shells aren't projected on, so their neighbours' counts and shares take in part of that weight.", "The d shell of Sc is wide enough to take in part of the neighbours' states, so its weight in the filled states and at the Fermi level can be too high."], "structure": {"cell": {"a": 3.511, "b": 11.085, "c": 8.454}, "sites": [["Sc", "4c", 0, 0.0557, 0.25], ["Sc", "8f", 0, 0.3744, 0.0506], ["As", "4c", 0, 0.7482, 0.25], ["N", "4a", 0, 0, 0]], "relaxed_in": "r²SCAN", "starting_structure": "a calculated one, made by putting other elements into a structure from the Materials Project or the Crystallography Open Database and relaxing it with the learned potential PET-OMat"}, "values": {"filled_shells": {"Sc 3d": {"electrons_per_atom": 1.8, "centre_eV": -2.16, "lower_mark_eV": -5.4, "upper_mark_eV": -0.2}, "As 4s": {"electrons_per_atom": 1.6, "centre_eV": -11.47, "lower_mark_eV": -11.9, "upper_mark_eV": -10.0}, "As 4p": {"electrons_per_atom": 4.1, "centre_eV": -3.48, "lower_mark_eV": -5.0, "upper_mark_eV": -1.9}, "N 2p": {"electrons_per_atom": 4.2, "centre_eV": -4.01, "lower_mark_eV": -5.1, "upper_mark_eV": -2.9}}, "states_at_the_fermi_level_per_eV_per_atom": 0.62, "mean_states_per_eV_per_atom_in_ranges_from_the_fermi_level": {"−1.5 to 0 eV": 0.45, "−0.3 to 0 eV": 0.72, "0 to 0.3 eV": 0.54, "0 to 1.5 eV": 0.52}, "shares_at_the_fermi_level_percent": {"Sc 3d": 88, "As 4p": 2, "N 2p": 1, "the rest": 9}, "states_at_the_fermi_level_per_eV_per_atom_of_its_element": {"Sc 3d": 0.91, "As 4s": 0.007, "As 4p": 0.049, "N 2p": 0.043}}, "ground_state": {"method": "r²SCAN", "program": "our DFT code", "energy_above_hull_meV_per_atom": 42, "magnetic_order": "none"}, "notes_on_the_results": {"notes": ["Within 1.5 eV of the Fermi level the density of states, per eV and atom and averaged over about 0.1 eV, is highest (0.87) at −0.65 eV. It stays above half of that from −0.83 to +0.93 eV. Within 1.5 eV of the Fermi level it is lowest (0.095) at the lower end of that range."]}, "run_times": {"this_property": ["Our DFT code, r²SCAN single point with density of states (10 atoms, 605 k-points, 3,200-point k-mesh for the density of states): 34 s on 16 vCPUs (AMD EPYC)."]}}